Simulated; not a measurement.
{"formula": "AgZn2GaS4", "space_group": "I-42m", "property": "shifts of the vibrations at Γ with pressure", "method": {"name": "harmonic modes at Γ, from force constants by perturbation theory in r²SCAN, in cells with 2% less and more volume, with the shape and atoms relaxed", "program": "The DFT code, with our own scripts for the modes and their slopes", "known_error": "In our tests on 14 insulators without moments, half of 62 measured slopes, all under 10 cm⁻¹ per GPa, were met within 0.4, and nine in ten within 1.1."}, "notes": ["A Grüneisen parameter is −d ln ν/d ln V, and a slope is that times the frequency over the bulk modulus, both at zero pressure and 0 K.", "In our tests, two codes' Grüneisen parameters differed by up to 0.15 for lines above 170 cm⁻¹, and mostly by up to 0.4 for those from 90 to 150, and none under 90 was compared. For a line near 90 cm⁻¹ that pressure softens fast, they were −5.9 and −4.4.", "Polar modes are taken at their transverse frequencies.", "The remaining notes are on the crystal's structure and ground state.", "r²SCAN puts Cu's and Ag's filled d levels too high, so such a compound's gap is typically 0.6 to 1.1 eV too narrow, and can close."], "values": {"highest_mode_slope_cm-1_per_GPa": 6.9, "highest_mode_gruneisen_parameter": 1.43, "least_gruneisen_parameter_of_modes_from_50_cm-1": -1.3, "modes": [{"frequency_cm-1": 58, "symmetry": "E", "allowed_in": "Raman and infrared", "gruneisen_parameter": -1.3, "slope_cm-1_per_GPa": -1.0, "kinetic_energy_and_motion": "Ag 54%, Zn 31%, S 15%"}, {"frequency_cm-1": 71, "symmetry": "B2", "allowed_in": "Raman and infrared", "gruneisen_parameter": 1.1, "slope_cm-1_per_GPa": 1.0, "kinetic_energy_and_motion": "Ag 67%, Ga 18%"}, {"frequency_cm-1": 95, "symmetry": "B1", "allowed_in": "Raman", "gruneisen_parameter": 0.2, "slope_cm-1_per_GPa": 0.2, "kinetic_energy_and_motion": "Zn 91%"}, {"frequency_cm-1": 116, "symmetry": "E", "allowed_in": "Raman and infrared", "gruneisen_parameter": 0.2, "slope_cm-1_per_GPa": 0.3, "kinetic_energy_and_motion": "Zn 47%, Ga 37%"}, {"frequency_cm-1": 168, "symmetry": "E", "allowed_in": "Raman and infrared", "gruneisen_parameter": 1.5, "slope_cm-1_per_GPa": 3.3, "kinetic_energy_and_motion": "Zn 55%, Ag 16%"}, {"frequency_cm-1": 200, "symmetry": "B2", "allowed_in": "Raman and infrared", "gruneisen_parameter": 0.8, "slope_cm-1_per_GPa": 2.2, "kinetic_energy_and_motion": "Ga 43%, Zn 42%"}, {"frequency_cm-1": 239, "symmetry": "B2", "allowed_in": "Raman and infrared", "gruneisen_parameter": 1.66, "slope_cm-1_per_GPa": 5.3, "kinetic_energy_and_motion": "S 73%, Zn 21%; stretches Zn–S"}, {"frequency_cm-1": 263, "symmetry": "E", "allowed_in": "Raman and infrared", "gruneisen_parameter": 1.61, "slope_cm-1_per_GPa": 5.7, "kinetic_energy_and_motion": "S 72%"}, {"frequency_cm-1": 276, "symmetry": "A1", "allowed_in": "Raman", "gruneisen_parameter": 1.4, "slope_cm-1_per_GPa": 5.2, "kinetic_energy_and_motion": "S 100%"}, {"frequency_cm-1": 287, "symmetry": "E", "allowed_in": "Raman and infrared", "gruneisen_parameter": 1.9, "slope_cm-1_per_GPa": 7.3, "kinetic_energy_and_motion": "S 74%, Zn 21%; stretches Zn–S"}, {"frequency_cm-1": 292, "symmetry": "A2", "allowed_in": "neither Raman nor infrared", "gruneisen_parameter": 1.46, "slope_cm-1_per_GPa": 5.7, "kinetic_energy_and_motion": "S 100%; stretches Zn–S"}, {"frequency_cm-1": 316, "symmetry": "B1", "allowed_in": "Raman", "gruneisen_parameter": 1.65, "slope_cm-1_per_GPa": 7.0, "kinetic_energy_and_motion": "S 91%; stretches Zn–S"}, {"frequency_cm-1": 347, "symmetry": "A1", "allowed_in": "Raman", "gruneisen_parameter": 1.21, "slope_cm-1_per_GPa": 5.6, "kinetic_energy_and_motion": "S 100%; stretches Ga–S"}, {"frequency_cm-1": 348, "symmetry": "E", "allowed_in": "Raman and infrared", "gruneisen_parameter": 1.49, "slope_cm-1_per_GPa": 7.0, "kinetic_energy_and_motion": "S 81%, Ga 18%; stretches Ga–S"}, {"frequency_cm-1": 361, "symmetry": "B2", "allowed_in": "Raman and infrared", "gruneisen_parameter": 1.43, "slope_cm-1_per_GPa": 6.9, "kinetic_energy_and_motion": "S 79%, Ga 21%; stretches Ga–S"}], "bulk_modulus_GPa": 75, "percent_change_of_axes_for_1_percent_of_volume": {"a": 0.32, "c": 0.35}}, "structure": {"cell": {"a": 5.553, "c": 10.637}, "sites": [["Ag", "2a", 0, 0, 0], ["Zn", "4d", 0, 0.5, 0.25], ["Ga", "2b", 0, 0, 0.5], ["S", "8i", 0.2313, 0.2313, 0.3702]], "relaxed_in": "r²SCAN", "starting_structure": "a calculated one, made by putting other elements into a structure from the Materials Project or the Crystallography Open Database and relaxing it with the learned potential PET-OMat"}, "ground_state": {"method": "r²SCAN", "program": "dft", "energy_above_hull_meV_per_atom": 10, "magnetic_order": "none"}, "notes_on_the_results": {"notes": ["A separate calculation of its harmonic spectrum, by frozen waves, found no imaginary mode at its own wavevectors."]}, "run_times": {"this_property": ["r²SCAN relaxation in a fixed cell, 5 runs (8 atoms, 245 k-points): from 11 s (1 step) to 18 s (3 steps) on 4 vCPUs (AMD EPYC), summing to 72 s.", "r²SCAN DFPT Γ-point phonons with their ground state, 3 runs (8 atoms, 5×5×5 k-mesh): 14 to 21 s each on 16 vCPUs (AMD EPYC), summing to 53 s.", "Together these used 19 vCPU-minutes."]}}